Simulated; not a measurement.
{"kind": "a ferroelectric domain wall in a random alloy", "material": "Hf₀.₉₂₉La₀.₀₃₆Ta₀.₀₃₆O₂", "phase": "the polar orthorhombic phase (Pca2₁), with its long axis a, its polar and spacer layers of oxygen stacked along b, and its polar axis c. Its non-polar parent is taken as the cubic fluorite", "condition": "on its own relaxed lattice", "wall": "180° wall on (010), with the tetragonal pattern reversed and the polar layers in register, which is locally Pbca", "domains": "B is A under the operation (a,b,−c) about a cation's site of the cubic fluorite. The tetragonal pattern is the oxygen columns' alternating shift along a.", "route": "As the wall moves, the threefold oxygens pass through the cations' plane, into the next tetrahedron along c. A layer that is half switched shears towards the monoclinic phase, and isn't counted as a form of this wall.", "method": "Plane-wave PAW DFT at 0 K, with no applied field and no zero-point energy, in the DFT code, whose builds are named with the runs below. The main method is r²SCAN+rVV10, on whose forces the structures were relaxed. The periodic cell has 168 sites and two walls, and is 35 Å long. It holds one random arrangement (number 1), with the guests spread evenly over the planes, and its lattice is the single domain's, relaxed in the host's shape. The wall's energy is the mean of four walls, from two cells in which the domains have changed places, so that the alloy's local preference for either domain cancels. One wall was then put at four places, 5.0 Å apart, which climbing elastic bands join. The learned potential PET-MAD proposed starts and steps. It relaxed 6 shaken copies of each single domain, 11 of each place of the wall and several starting paths for each band, and DFT tried the lowest. A copy of a single domain in which a row had reversed wasn't counted, though in a rich alloy one can be lower. The values in r²SCAN, PBEsol, LDA and HSE06 are single points on the main method's structures, stretched as each one's lattice of the pure host is, which tend to agree better than separate relaxations would. In a rich alloy the pure host's stretch leaves the other methods under stress. The DFT code's energies are on a shifted 2×2×1 k-mesh, at a cutoff of 540 eV (510 in HSE06). Its search for lower electronic states was on for each of those points, which were closed shells, without spin.", "numerical_checks": "One arrangement in a small cell is only a sample. Along one series of AlScN the wall's energy strayed from a smooth trend by up to about 20%. Barriers hold only for the cell that is named, since in AlN eight lone defects' effects on one changed by 100% of their mean size, on average, in a cell of twice the area.", "series": ["The 180° wall on (010), with the tetragonal pattern reversed and the polar layers in register, which is locally Pbca, moving so that the threefold oxygens pass through the cations' plane, into the next tetrahedron along c, in HfO₂ alloyed with La and Ta in the ratio 1:1, in arrangement 1, changing the share of its Hf that is replaced", "The 180° wall on (010), with the tetragonal pattern reversed and the polar layers in register, which is locally Pbca, moving so that the threefold oxygens pass through the cations' plane, into the next tetrahedron along c, in HfO₂ with about 8% of its Hf replaced, in arrangement 1, changing the guests"], "lab_check": "No measured wall energy, barrier or binding energy was found for HfO₂ or ZrO₂, so these values are unchecked. Of the first twelve 180° walls calculated in Hf₀.₅Zr₀.₅O₂, the main method's lowest is the one that is locally Pbca, which is the one that has been imaged (PMC8814215). That is a weak test, since earlier calculations agree. A preprint's line scans find more La at two of HfO₂'s walls than in the domains (arXiv:2603.15041), and our mark, set beforehand, was that La paired with a vacancy binds by over 0.05 eV at more than half of the walls. It does so at four of the six that were calculated, one of them by only 0.07 eV, and the other two give no binding, since the vacancy hops. That too is weak, as it tests only a sign, and our rule for telling a hop was settled after those runs.", "doubts": ["Some of these results are doubtful; see the notes after them."], "wall_energy_mJ_per_m2": {"r²SCAN+rVV10": -58, "r²SCAN": -47, "PBEsol": -49, "LDA": -58, "HSE06": -38}, "mean_barrier_of_the_three_steps_in_both_directions_mJ_per_m2": {"r²SCAN+rVV10": 286, "r²SCAN": 297, "PBEsol": 280, "LDA": 292, "HSE06": 320}, "agreement": "The methods agree on the sign of the wall's energy, and span 34% of the largest value. The methods agree on the sign of the mean barrier to one step of the wall, and span 12% of the largest value.", "frame": "The wall lies in the xy plane, with the domain A above it and B below, and a step moves it upwards, so that B grows. From the non-polar parent, A's cations are shifted against its anions towards +x, and B's towards −x, and at a 90° wall both towards +z as well. A row is a line of atoms along x.", "steps": [{"band": 1, "cations_beside_the_oxygens_that_move": {"Hf": 8}, "barrier_upwards_and_downwards_eV": {"r²SCAN+rVV10": [0.808, 0.914], "r²SCAN": [0.837, 0.953], "PBEsol": [0.798, 0.893], "LDA": [0.833, 0.917], "HSE06": [0.918, 1.038]}}, {"band": 2, "cations_beside_the_oxygens_that_move": {"Hf": 7, "La": 1}, "barrier_upwards_and_downwards_eV": {"r²SCAN+rVV10": [0.973, 0.883], "r²SCAN": [1.021, 0.945], "PBEsol": [0.945, 0.866], "LDA": [0.948, 0.857], "HSE06": [1.09, 1.028]}}, {"band": 3, "cations_beside_the_oxygens_that_move": {"Hf": 8}, "barrier_upwards_and_downwards_eV": {"r²SCAN+rVV10": [1.071, 1.043], "r²SCAN": [1.11, 1.066], "PBEsol": [1.043, 1.016], "LDA": [1.074, 1.062], "HSE06": [1.193, 1.138]}}], "in_r²SCAN+rVV10": {"lattice_Å": {"a": 5.245, "b": 5.043, "c": 5.061}, "shift_between_the_domains_as_a_share_of_the_pure_host's": 1.012, "wall's_area_in_the_cell_Å2": 53.1, "pure_host's_wall_energy_mJ_per_m2": -39, "bonds_and_charges": {"about": "An ion's neighbours are the counter-ions within 1.27 times the mean of its three shortest bonds.", "in_a_single_domain": {"O": {"least_and_most_Bader_charge": [-1.38, -1.28]}, "Hf": {"ions_by_number_of_neighbours": {"7": 52}, "shortest_mean_longest_bond_Å": [1.97, 2.148, 2.332], "least_and_most_Bader_charge": [2.71, 2.74]}, "La": {"ions_by_number_of_neighbours": {"7": 2}, "shortest_mean_longest_bond_Å": [2.225, 2.383, 2.474], "least_and_most_Bader_charge": [2.15, 2.15]}, "Ta": {"ions_by_number_of_neighbours": {"7": 2}, "shortest_mean_longest_bond_Å": [1.903, 2.069, 2.205], "least_and_most_Bader_charge": [3.04, 3.04]}}, "within_2.9_Å_of_the_walls": {"O": {"least_and_most_Bader_charge": [-1.38, -1.34]}, "Hf": {"ions_by_number_of_neighbours": {"7": 16}, "shortest_mean_longest_bond_Å": [1.971, 2.144, 2.324], "least_and_most_Bader_charge": [2.71, 2.74]}}}, "about_the_shift_between_the_domains": "It's the oxygens' travel on this route, which grows as the polar distortion weakens."}, "gap_on_the_k-mesh,_which_misses_Γ,_in_a_single_domain_and_with_the_walls_eV": {"r²SCAN+rVV10": [3.88, 3.91], "HSE06": [4.93, 4.97]}, "structure_in_r²SCAN+rVV10": {"about": "The atoms within 2.9 Å of the plane where the domains were joined, in Å.", "cell": [[5.061, 5.245, 0.0], [-5.061, 5.245, 0.0], [-0.037, -0.001, 35.239]], "atoms": ["O -0.632 1.949 -2.173", "O -3.133 5.946 -2.148", "O -0.604 7.200 -2.167", "O -3.146 0.692 -2.165", "Hf 0.055 0.198 -1.184", "Hf 2.594 2.463 -1.124", "Hf 0.042 5.431 -1.167", "Hf -2.493 2.447 -1.175", "O 1.290 1.382 0.230", "O -1.226 6.479 0.167", "O 1.261 3.897 -0.252", "O 3.821 4.030 -0.391", "O 1.294 6.610 0.182", "O -1.240 1.249 0.182", "O -3.788 3.884 -0.279", "O -1.260 3.986 -0.254", "Hf -0.059 2.803 1.147", "Hf -2.545 5.047 1.140", "Hf 0.037 8.069 1.129", "Hf 2.526 5.067 1.110", "O 0.311 1.894 2.885", "O -1.813 5.758 2.827", "O 0.716 4.466 2.188", "O 3.239 3.285 1.797", "O 0.568 7.185 2.892", "O -4.415 4.568 2.128", "O -1.986 3.201 2.031"]}, "notes_on_the_results": {"doubts": ["The three steps happen to pass no Ta."]}, "run_times": ["r²SCAN+rVV10 relaxation of the unit cell, with starts or steps proposed by the learned potential PET-MAD, and its Berry phases (12 atoms): 73 s on 8 vCPUs (AMD EPYC).", "r²SCAN+rVV10 relaxations and elastic bands of a clean wall in the DFT code, with starts or steps proposed by the learned potential PET-MAD (84 atoms): 2,595 s on 8 vCPUs (AMD EPYC).", "r²SCAN+rVV10 single points, with a search for lower electronic states (84 atoms): 558 s on 8 vCPUs (AMD EPYC).", "r²SCAN+rVV10 relaxations of the alloy's two single domains, in the DFT code, with starts or steps proposed by the learned potential PET-MAD (168 atoms): 1,122 s on 16 vCPUs (AMD EPYC 9755).", "r²SCAN+rVV10 relaxations of the alloy with the wall at one place, in the DFT code, with starts or steps proposed by the learned potential PET-MAD, 5 runs (168 atoms): 163 to 477 s each on 16 vCPUs (AMD EPYC, Intel Xeon).", "r²SCAN+rVV10 elastic bands of one step of the wall, in the DFT code, with starts or steps proposed by the learned potential PET-MAD, 3 runs (168 atoms): 1,389 to 3,616 s each on 16 vCPUs (AMD EPYC, Intel Xeon).", "r²SCAN+rVV10 single points, with a search for lower electronic states (168 atoms): 2,985 s on 16 vCPUs (Intel Xeon).", "r²SCAN relaxation of the unit cell, with starts or steps proposed by the learned potential PET-MAD, and its Berry phases (12 atoms): 61 s on 8 vCPUs (AMD EPYC).", "r²SCAN single points, with a search for lower electronic states (168 atoms): 1,870 s on 16 vCPUs (Intel Xeon).", "PBEsol relaxation of the unit cell, with starts or steps proposed by the learned potential PET-MAD, and its Berry phases (12 atoms): 63 s on 8 vCPUs (AMD EPYC).", "PBEsol single points, with a search for lower electronic states (168 atoms): 462 s on 16 vCPUs (AMD EPYC).", "LDA relaxation of the unit cell, with starts or steps proposed by the learned potential PET-MAD, and its Berry phases (12 atoms): 55 s on 8 vCPUs (AMD EPYC).", "LDA single points, with a search for lower electronic states (168 atoms): 359 s on 16 vCPUs (AMD EPYC).", "HSE06 relaxation of the unit cell, with starts or steps proposed by the learned potential PET-MAD (12 atoms): 63 s on 8 vCPUs (AMD EPYC).", "HSE06 single points, with a search for lower electronic states (168 atoms): 21,741 s on 16 vCPUs (Intel Xeon)."]}